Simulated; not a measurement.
{"formula": "Na3Li3MnBr8", "space_group": "R-3m", "property": "magnetic ground state among collinear orders", "method": {"name": "r²SCAN+U+rVV10 (U = 1.7 eV on Mn)", "program": "dft", "known_error": "On oxides and halides with a U in our tests, it told rightly whether a magnet has a net moment or is an antiferromagnet in 158 of 184, missed measured ordered moments by 0.3 μB on average, and gave an order to 10 of 11 that really have none. Its competing phases and elements may have used any of our builds. Put on one zero, their energies agreed within 0.13 meV per atom in nine of ten, but about one magnetic run in fifty ended in another state."}, "notes": ["The moments are spins alone, and a site's is that within a sphere whose radius is about 0.4 of its atom's shortest bond.", "In our tests on five chlorides and bromides, the gap in r²SCAN with a U was up to 1.5 eV too narrow."], "caution": "Some of these results are doubtful; see the notes after them.", "values": {"magnetic_order": "antiferromagnetic", "kind_of_order_is_decided_in_this_method": true, "net_moment_μB_per_formula_unit": 0.0, "site_moments_μB": {"Mn": [4.58, -4.58]}, "list_of_orders": [{"order": "the ground state's order (spins opposed in 2/3 of the Mn–Mn pairs at 7.90 Å and 2/3 at 8.09 Å)", "energy_meV_per_magnetic_atom": -0.9}, {"order": "spins opposed in 2/3 of the Mn–Mn pairs at 7.90 Å and 1/3 at 8.09 Å", "energy_meV_per_magnetic_atom": -0.7}, {"order": "spins opposed in none of the Mn–Mn pairs at 7.90 Å and all at 8.09 Å", "energy_meV_per_magnetic_atom": -0.4}, {"order": "parallel spins", "energy_meV_per_magnetic_atom": 0}]}, "structure": {"cell": {"a": 7.9, "c": 20.032}, "sites": [["Na", "9d", 0.5, 0, 0.5], ["Li", "9e", 0.5, 0, 0], ["Mn", "3a", 0, 0, 0], ["Br", "6c", 0, 0, 0.2565], ["Br", "18h", 0.1645, 0.8355, 0.0756]], "relaxed_in": "r²SCAN+U+rVV10 (U = 1.7 eV on Mn)", "starting_structure": "a calculated one from the Alexandria database"}, "ground_state": {"method": "r²SCAN+U+rVV10", "program": "dft", "energy_above_hull_meV_per_atom": 7}, "notes_on_the_results": {"notes": ["By their coarse meshes of k-points, the list's energies can be several meV off.", "Spins are opposed in 2/3 of the Mn–Mn pairs at 7.90 Å and in 2/3 at 8.09 Å. The spins form alternating (012) layers, 5.6 Å apart. With its spins parallel, the net moment is 5.00 μB per formula unit, which counts the spin outside the spheres too. The spins lie 7.9 Å or more apart and hardly couple, so they would be paramagnetic at all but the lowest temperatures.", "This is the lowest state found from four collinear starts. The list's distances and energies, per Mn, are from rougher runs with fewer k-points, on the structure relaxed from parallel spins. With the full k-points, and relaxed only where that promised a gain, this state lies 0.9 meV per Mn below parallel spins. Relaxing this order promised next to no gain, so its structure is the one to which the parallel start relaxed."]}}